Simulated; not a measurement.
{"material": "amorphous Ta₇₁Ni₁₈Ti₁₁", "nominal_atomic_percent": {"Ni": 18.0, "Ta": 71.0, "Ti": 11.0}, "how_its_cells_were_made": "The learned potential PET-MAD-S 1.6 cooled 6 melts of about 100 atoms (starting temperature 2600 to 2700 K) at 20 to 21 K/ps, with its pressure corrected to DFT's, to 45% of their starting temperature, and then to 300 K in a few ps. VASP, in r²SCAN at one k-point, without spin, then relaxed each glass's atoms and volume at 0 K. So fast a quench leaves more disorder than a real glass has, and the composition may really crystallise or unmix.", "cell": "Number 6 of 6. One cell's values scatter about the glass's.", "atoms_in_the_cell": {"Ni": 18, "Ta": 72, "Ti": 11}, "structure": {"method": "A learned potential's quench, relaxed in r²SCAN by VASP.", "cubic_cell_side_angstrom": 11.959, "positions_angstrom": {"Ni": [[6.23, 4.89, 4.18], [9.52, 0.87, 2.3], [7.62, 6.54, 6.97], [2.96, 7.76, 10.87], [3.92, 5.47, 3.63], [9.54, 8.23, 3.48], [0.82, 0.99, 8.28], [10.38, 1.57, 8.47], [5.35, 4.28, 2.01], [10.25, 2.11, 0.4], [10.24, 2.04, 4.71], [1.3, 7.17, 0.64], [4.1, 4.55, 10.2], [4.82, 3.0, 0.05], [1.69, 8.25, 8.93], [0.57, 2.51, 3.63], [11.07, 9.86, 4.59], [2.29, 6.55, 5.18]], "Ta": [[4.79, 6.03, 6.07], [5.04, 11.16, 8.51], [10.34, 11.54, 6.79], [11.12, 3.73, 7.14], [8.52, 4.38, 8.59], [6.81, 9.65, 10.18], [8.31, 11.85, 9.11], [0.95, 9.38, 11.28], [5.86, 0.53, 4.89], [10.93, 5.02, 9.67], [11.69, 11.88, 3.48], [3.51, 0.94, 0.75], [7.39, 10.98, 6.73], [6.58, 5.2, 11.73], [9.02, 9.22, 8.34], [8.57, 11.89, 11.87], [10.0, 6.52, 7.23], [5.6, 6.83, 2.14], [9.33, 4.66, 0.07], [3.24, 8.55, 1.41], [2.25, 4.09, 5.85], [2.64, 3.56, 2.56], [7.48, 6.98, 4.33], [7.52, 2.55, 0.87], [9.12, 10.1, 2.11], [3.53, 5.56, 0.59], [9.14, 4.67, 5.08], [2.6, 8.51, 6.58], [2.66, 0.79, 3.99], [4.6, 3.08, 4.97], [5.12, 1.94, 2.55], [6.01, 1.53, 7.61], [3.24, 6.24, 8.41], [6.31, 9.63, 1.02], [6.16, 8.49, 6.56], [11.25, 11.07, 9.43], [3.82, 1.49, 9.74], [10.88, 6.95, 0.02], [4.16, 10.58, 5.75], [10.29, 6.04, 2.7], [0.73, 6.11, 7.44], [9.6, 9.4, 11.23], [3.2, 1.23, 6.89], [4.41, 10.85, 2.7], [8.85, 11.75, 4.49], [11.79, 2.49, 10.49], [1.76, 10.96, 1.54], [0.79, 1.7, 1.38], [7.6, 2.48, 3.91], [0.3, 4.54, 1.02], [8.17, 7.42, 1.11], [1.41, 5.82, 10.52], [1.22, 11.19, 6.01], [4.39, 8.18, 4.18], [11.22, 11.5, 0.45], [11.69, 7.43, 4.85], [3.92, 10.43, 11.14], [1.68, 3.43, 8.62], [8.63, 1.87, 6.65], [1.88, 9.45, 3.97], [4.33, 3.76, 7.75], [7.04, 0.08, 2.27], [6.8, 9.73, 4.05], [6.8, 4.05, 6.51], [8.5, 6.89, 10.07], [1.54, 0.33, 10.9], [11.67, 9.02, 7.06], [11.28, 7.83, 9.46], [6.3, 3.1, 9.89], [5.33, 7.54, 11.32], [11.95, 4.69, 4.44], [2.24, 10.74, 8.59]], "Ti": [[1.72, 6.57, 2.88], [0.48, 1.75, 5.91], [9.05, 8.96, 5.67], [6.01, 6.01, 8.8], [6.04, 0.43, 11.24], [2.32, 3.24, 11.51], [11.79, 8.95, 2.09], [8.95, 2.24, 10.32], [4.47, 8.63, 8.86], [7.8, 4.87, 2.38], [10.08, 3.25, 2.56]]}}, "density": {"method": "The volume that VASP's r²SCAN gave after the learned potential's quench.", "known_error": "Against 31 measured amorphous metals it was 3% high on average, and its root-mean-square error in a change was 9%.", "g_per_cm3": 14.2}, "resistivity": {"method": "Calculated by the Kubo–Greenwood formula, in r²SCAN without spin, by our plane-wave PAW DFT code, at 500 eV on a shifted 3×3×3 mesh. The formula's delta function is broadened to a half-width of 0.1 eV at 1/e of its height. The conductivity is averaged over the axes. The structure is VASP's relaxed one, with no thermal motion, so the temperature enters only by the Fermi function. Spin–orbit coupling, localisation beyond the cell, and a real sample's impurities, voids and surfaces are left out.", "known_error": "It narrowly missed our bar on 93 measured amorphous metals with under 40% of Mn, Fe and Co. It was about 10% low on average, and the root-mean-square error of the logarithm was 26% (32% among films), against 53% for one constant. By a split made afterwards, the 71 that are based on transition metals give 21% against 28%, with 83% of clearly different pairs in the right order, where our bar is 85%. All ten that measure over 300 µΩ cm came out at 0.4 to 0.7 of that. Only one of the 93 held nitrogen, and none was a boride or phosphide of an early transition metal.", "cautions": ["Some of these results are doubtful; see the notes after them."], "at_300_k_microohm_cm": 158.0, "at_other_broadenings_microohm_cm": {"0.05 eV": 169.0, "0.2 eV": 153.0, "0.4 eV": 144.0}, "notes_on_the_results": {"cautions": ["In this cell, the program found no broadening at which the conductivity is level at 300 K.", "Among the checked alloys that were calculated at 100 to 200 µΩ cm, one constant did as well as this method (22%), so a small difference from another such alloy may not be real."]}}, "density_of_states": {"method": "Our sums over the same levels, in r²SCAN without spin, by our plane-wave PAW DFT code, each broadened by exp(−x²/s²) with s = 0.15 eV, and counting both spins.", "known_error": "It wasn't checked against measurements. A measured Sommerfeld coefficient is larger than the bare one, by the electrons' coupling to vibrations and spins.", "at_the_fermi_level_per_ev_and_atom": 0.84}, "run_times": ["r²SCAN ground state and Kubo–Greenwood sums in our DFT code (101 atoms): 412 s on 16 vCPUs (AMD EPYC)."]}